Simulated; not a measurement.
{"formula": "SrCa3Te4", "space_group": "Cmmm", "property": "point defect", "of": {"defect": "I on Te's site", "site": ["Te", "4i", 0, 0.2543, 0]}, "method": {"name": "r²SCAN+rVV10 supercell at one k-point, searched from several starting structures in PBEsol, corrected for its size, and set against HSE06's band edges", "program": "VASP 6.6.1, with our DFT code for the band edges and the permittivity, and pydefect 0.10.1 for the correction"}, "notes": ["Charges from +1 to −1 were calculated, in a supercell of 48 atoms whose images lie 12.0 Å apart. There, at one mean-value k-point, away from Γ, VASP relaxed eleven defect structures with PBEsol, and then, with r²SCAN+rVV10, the best at each charge that the defect held. A relaxation stops, often at its first step in the second functional, once it is predicted to gain under 4 meV more in the first or 8 meV in the second, and that gain is counted. One that runs out of steps may have up to 50 meV left. The size correction (after Kumagai and Oba) uses a static permittivity of 11.2. Of two sites it is on the one that is lowest at a charge of +1, by 0.00 eV in PBEsol. Its other charges were started only there, and on another site its levels may differ.", "Only the nearest neighbours are listed, so longer bonds may be left out.", "The remaining notes are on the crystal's structure and ground state.", "The gap in r²SCAN+rVV10 is typically 20 to 30% too narrow, by our tests.", "With spin–orbit coupling a gap in r²SCAN+rVV10 is usually too narrow, so it needn't be nearer the real one than the gap without."], "caution": "Some of these results are doubtful; see the notes after them.", "structure": {"cell": {"a": 9.095, "b": 12.858, "c": 4.545}, "sites": [["Sr", "2a", 0, 0, 0], ["Ca", "2b", 0.5, 0, 0], ["Ca", "4f", 0.25, 0.25, 0.5], ["Te", "4h", 0.2586, 0, 0.5], ["Te", "4i", 0, 0.2543, 0]], "relaxed_in": "r²SCAN+rVV10", "starting_structure": "a calculated one from the Alexandria database"}, "values": {"host_band_gap_eV": 2.31, "stable_charges": [1, 0], "transition_levels": [{"charges": "+1/0", "above_valence_band_eV": 2.27, "below_conduction_band_eV": 0.04, "kind": "shallow donor"}], "formation_energy_with_fermi_level_at_valence_band_top_eV": {"+1": -2.14, "0": 0.13}, "formation_energy_with_fermi_level_in_mid_gap_eV": -0.98, "growth_for_these_energies": {"favours_the_defect": "most", "chemical_potentials_from_elements_at_0_K_eV": {"I": -2.8, "Te": -3.85}, "in_equilibrium_with": ["the phases into which the crystal would decompose, in its place", "elemental Ca", "solid CaTe from the Materials Project", "solid SrTe from the Materials Project", "solid SrI₂ from the Materials Project"]}}, "ground_state": {"method": "r²SCAN+rVV10", "program": "our DFT code", "energy_above_hull_meV_per_atom": 9, "magnetic_order": "none"}, "notes_on_the_results": {"notes": ["Aligned by the mean electrostatic potential, HSE06's valence-band top lies 0.24 eV below r²SCAN+rVV10's, and its conduction-band bottom 0.16 eV above r²SCAN+rVV10's, whose gap is 1.91 eV with the supercell's settings. These values leave out spin–orbit coupling, which narrows the ground state's gap by 0.27 eV. Unless it is said below, a deep level stays put while those edges move, so its depth changes by that edge's shift.", "The level (+1/0) is shallow: no deeper state of its electron was found by a search that began in PBEsol, and a hydrogen-like model with a calculated band mass of 0.39 free-electron masses binds it by roughly 0.042 eV.", "At a charge of +1, it has 5 Ca at 3.27 to 3.40 Å and 1 Sr at 3.36 Å, where Te had 5 Ca at 3.16 to 3.22 Å and 1 Sr at 3.27 Å.", "These energies put the crystal 9 meV per atom above its competing phases of other formulas, which is within the functional's error, so it is taken as level with them, which narrows the chemical potentials' range or fixes them.", "At a charge of −1 the extra electrons spread widely from each of the search's usual starting structures that settled in PBEsol, whose conduction band lies too low. So four distorted starting structures were relaxed again at a k-point where that band lies 0.60 eV higher. None gave a settled structure with those electrons localised in the gap. A DX centre isn't ruled out.", "I₂ is taken as no richer than at 1000 K and 1 bar, and all else is at 0 K. With the Fermi level less than 2.14 eV above the valence-band top its energy is below zero, so it would form until it had pushed the Fermi level back."], "on_the_method": {"known_error": "Twenty donors' levels were 0.15 eV from measured ones on average, but the seven deeper than 0.1 eV were 0.4 off and the worst 1.4; formation energies were 0.5 eV off for Schottky and Frenkel pairs, nearly all in halides, and a like calculation of neutral oxygen vacancies was 0.8 eV off."}}, "run_times": {"this_property": ["Our DFT code, r²SCAN single point, 2 runs (8 atoms): 9 s (32 k-points) and 18 s (128 k-points) on 4 vCPUs (AMD EPYC).", "Our DFT code, r²SCAN single point with band energies, 2 runs (8 atoms, 32 k-points): 10 s (bands at 15 k-points) and 16 s (bands at 63 k-points) on 4 vCPUs (AMD EPYC).", "Our DFT code, HSE06 single point with band energies (8 atoms, 45 k-points, bands at 1 k-point): 47 s on 16 vCPUs (Intel Xeon).", "Our DFT code, r²SCAN single point with band energies (8 atoms, 105 k-points, bands at 4 k-points): 10 s on 4 vCPUs (Intel Xeon).", "Our DFT code, r²SCAN DFPT Γ-point phonons, permittivity and Born charges with their ground state (8 atoms, 54 k-points, further k-points of its own for the field's response): 1.9 min on 16 vCPUs (Intel Xeon).", "pydefect, finite-size charge corrections, 10 runs: 2 to 5 s each on 4 vCPUs, summing to 24 s.", "Its runs, timed or not, include those on the perfect crystal, and any on an element, but not those behind its hull of competing phases."]}}